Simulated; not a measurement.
{"formula": "Hf2Ga2Al", "space_group": "Fdd2", "property": "orbital make-up of the electronic states", "method": {"name": "r²SCAN, with Löwdin's projections of the states", "program": "our DFT code", "known_error": "In our tests on 61 crystals, our DFT code and VASP agreed within 0.05 eV on a centre and 1 point on a share nine times in ten, but another choice of orbitals often changes a share by 10 to 60% of itself, and typically moves a centre by 0.1 eV, or by 0.3 for an early metal's d and 0.7 for a metal's p."}, "notes": ["Our DFT code projects the states on free atoms' orbitals, made orthogonal by Löwdin's method, and our own script averages over energy, so counts and shares are approximate.", "A shell's centre is the mean energy of the middle 80% of its filled states, over all its element's atoms, and its marks are the means around their 10% and 90% points. Its count includes its share of the bonds, so a formally empty shell has one too.", "Energies are from the Fermi level, and states are counted down to −17 eV. A shell may have gaps between its marks, so its centre is a mean and needn't be a level. Weight in a distant band can pull a mark far out, and the centre too.", "Densities of states are of both spins, and are converged to about 5%, except beside narrow peaks and in dips. Those at the Fermi level are averaged over about 0.1 eV, so beside a steep edge they take in its tail.", "The rest of the states lies in shells that aren't named, such as most elements' outer s, or in no orbital, as between the atoms. Most metals' empty p shells aren't projected on, so their neighbours' counts and shares take in part of that weight.", "These states are calculated without spin–orbit coupling, which would split Hf 5d."], "structure": {"cell": {"a": 9.332, "b": 13.925, "c": 5.378}, "sites": [["Hf", "16b", 0.074, 0.1983, 0], ["Ga", "16b", 0.0708, 0.1198, 0.5129], ["Al", "8a", 0, 0, 0.1618]], "relaxed_in": "r²SCAN", "starting_structure": "a calculated one, made by putting other elements into a structure from the Materials Project or the Crystallography Open Database and relaxing it with the learned potential PET-OMat"}, "values": {"filled_shells": {"Hf 5d": {"electrons_per_atom": 3.1, "centre_eV": -1.92, "lower_mark_eV": -5.8, "upper_mark_eV": -0.3}, "Ga 4s": {"electrons_per_atom": 1.0, "centre_eV": -6.98, "lower_mark_eV": -9.9, "upper_mark_eV": -2.8}, "Ga 4p": {"electrons_per_atom": 2.3, "centre_eV": -3.29, "lower_mark_eV": -7.7, "upper_mark_eV": -0.8}, "Al 3p": {"electrons_per_atom": 2.1, "centre_eV": -3.67, "lower_mark_eV": -8.5, "upper_mark_eV": -1.1}}, "states_at_the_fermi_level_per_eV_per_atom": 0.48, "mean_states_per_eV_per_atom_in_ranges_from_the_fermi_level": {"−1.5 to 0 eV": 0.58, "−0.3 to 0 eV": 0.54, "0 to 0.3 eV": 0.36, "0 to 1.5 eV": 0.29}, "shares_at_the_fermi_level_percent": {"Hf 5d": 72, "Ga 4p": 17, "Al 3p": 5, "Ga 4s": 1, "the rest": 4}, "states_at_the_fermi_level_per_eV_per_atom_of_its_element": {"Hf 5d": 0.85, "Ga 4s": 0.016, "Ga 4p": 0.21, "Al 3p": 0.13}}, "ground_state": {"method": "r²SCAN", "program": "our DFT code", "energy_above_hull_meV_per_atom": 0, "magnetic_order": "none"}, "notes_on_the_results": {"notes": ["Within 1.5 eV of the Fermi level the density of states, per eV and atom and averaged over about 0.1 eV, is highest (0.76) at the lower end of that range. Within 1.5 eV of the Fermi level it is lowest (0.15) at +0.75 eV."]}, "run_times": {"this_property": ["Our DFT code, r²SCAN single point with density of states (10 atoms, 8×8×8 k-mesh, 15×15×15 k-mesh for the density of states): 2.2 min on 16 vCPUs (Intel Xeon)."]}}